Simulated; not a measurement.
{"formula": "Ag4SbTe4", "space_group": "C2/m", "property": "relaxed structure and formation energy", "method": {"name": "r²SCAN+rVV10", "program": "dft"}, "notes": ["A learned potential took the relaxation's first steps, and DFT finished it. No distortion of lower symmetry was looked for, except any that an order of spins or orbitals brings, so the crystal may be unstable against one.", "The values with spin–orbit coupling rest on a further run, with no atom moved. All the others leave it out.", "The hull is built from a list of measured and predicted phases of these elements, in the same method. Most of those were relaxed by a learned potential and then loosely by DFT, which in a few left the potential's cell as it was.", "In our tests the cohesive energies of 22 transition metals missed by 0.4 eV per atom on average, and a compound carries its elements' errors in proportion.", "The states at the Fermi level are averaged over about 0.1 eV.", "A label such as Ag1 counts that element's sites, in the structure's order.", "The formation energy is relative to fcc Ag, rhombohedral Sb and trigonal Te.", "Our list of phases has no other structure of this formula, so none was compared."], "structure": {"cell": {"a": 13.77, "b": 4.249, "c": 11.224, "beta": 131.72}, "sites": [["Ag", "4i", 0.1566, 0, 0.784], ["Ag", "4i", 0.3202, 0, 0.6069], ["Sb", "2a", 0, 0, 0], ["Te", "4i", 0.2856, 0, 0.3293], ["Te", "4i", 0.4203, 0, 0.1169]], "relaxed_in": "r²SCAN+rVV10", "before_relaxation": {"source": "a calculated one from the Alexandria database", "space_group": "C2/m", "cell": {"a": 14.27, "b": 4.273, "c": 11.031, "beta": 128.18}, "sites": [["Ag", "4i", 0.1772, 0, 0.8076], ["Ag", "4i", 0.3313, 0, 0.6035], ["Sb", "2a", 0, 0, 0], ["Te", "4i", 0.2606, 0, 0.3025], ["Te", "4i", 0.4289, 0, 0.1342]]}}, "values": {"formation_energy_eV_per_atom": -0.012, "energy_above_hull_meV_per_atom": 79, "cohesive_energy_eV_per_atom": 2.84, "band_gap_eV": 0.0, "states_at_fermi_level_per_eV_per_atom": 0.35, "unenhanced_sommerfeld_coefficient_mJ_per_K2_per_mol_of_atoms": 0.82, "density_g_per_cm3": 7.21, "volume_Å3_per_atom": 27.23, "magnetic_order": "none", "formation_energy_with_spin_orbit_eV_per_atom": -0.006, "band_gap_with_spin_orbit_eV": 0.0, "states_at_fermi_level_with_spin_orbit_per_eV_per_atom": 0.34, "dimensions_of_bonding": 3, "is_polar": false, "nearest_neighbours_Å": {"Ag–Te": 2.76, "Sb–Te": 3.06}, "neighbours": {"Ag1": "5 Te (2 at 2.85, 2 at 2.90 and 1 at 3.01 Å) [AgTe₅ square pyramid]", "Ag2": "4 Te (1 at 2.76, 1 at 2.82 and 2 at 2.92 Å) and 2 Ag at 2.80 Å [AgTe₄ tetrahedron, angles 93 to 122°]", "Sb": "6 Te (4 at 3.06 and 2 at 3.13 Å) [SbTe₆ octahedron]", "Te1": "5 Ag (1 at 2.82, 2 at 2.85 and 2 at 2.92 Å) and 1 Sb at 3.13 Å", "Te2": "4 Ag (1 at 2.76, 2 at 2.90 and 1 at 3.01 Å) and 2 Sb at 3.06 Å"}, "shortest_distances_of_other_pairs_Å": {"Ag–Sb": 3.95}, "lowest_mixture_of_other_formulas": [{"formula": "Ag2Te", "space_group": "P2_1/c", "share_of_atoms": 0.639, "formation_energy_eV_per_atom": -0.081, "structure_is_from": "the Materials Project"}, {"formula": "AgSb6Te10", "space_group": "R-3m", "share_of_atoms": 0.315, "formation_energy_eV_per_atom": -0.124, "structure_is_by_analogy": true}, {"formula": "Te", "share_of_atoms": 0.046}], "energy_above_that_mixture_meV_per_atom": 79}, "notes_on_the_results": {"notes": ["Through its 5 Te, Ag1 shares edges with 5 Ag and 3 Sb, and corners with 7 Ag (Ag–Te–Ag 96 to 170°) and 2 Sb. Through its 4 Te, Ag2 shares edges with 3 Ag and 2 Sb, and corners with 9 Ag (Ag–Te–Ag 93 to 170°) and 1 Sb. Through its 6 Te, Sb shares edges with 10 Ag and 2 Sb, and corners with 6 Ag.", "No lower state came from starting with parallel spins."], "on_the_method": {"known_error": "On compounds with a large volume per atom in our tests, it missed measured formation enthalpies by 0.06 eV per atom and volumes by 1.7% on average. Its competing phases and elements may have used any of our builds. Put on one zero, their energies agreed within 0.13 meV per atom in nine of ten, but about one magnetic run in fifty ended in another state."}}, "run_times": {"relaxation_and_ground_state": ["The learned potential PET-MAD, first guess at the structure, which DFT may not use (9 atoms): 13 s on 4 vCPUs (Intel Xeon).", "r²SCAN+rVV10 single point, 2 runs (9 atoms): 23 s (160 k-points, light settings) and 25 s (40 k-points, spin-polarised) on 4 vCPUs (Intel Xeon).", "r²SCAN+rVV10 single point, 3 runs (9 atoms): from 10 s to 16 s (both of those: 160 k-points, spin-polarised, light settings) on 16 vCPUs (Intel Xeon), summing to 42 s.", "r²SCAN+rVV10 relaxation, 2 runs (9 atoms, 180 k-points): 21 s (5 steps) and 26 s (8 steps) on 16 vCPUs (Intel Xeon).", "r²SCAN+rVV10 single point with band energies (9 atoms, 200 k-points, bands at 270 k-points): 34 s on 16 vCPUs (Intel Xeon).", "r²SCAN+rVV10 single point with density of states (9 atoms, 81 k-points, 648-point k-mesh for the density of states): 25 s on 16 vCPUs (Intel Xeon).", "r²SCAN+rVV10+SOC single point with density of states (9 atoms, 81 k-points, 648-point k-mesh for the density of states): 45 s on 16 vCPUs (Intel Xeon).", "Together these used 56 vCPU-minutes."]}}